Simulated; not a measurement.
{"formula": "Cs7Np3O6Cl12", "space_group": "I-43d", "property": "magnetic ground state among collinear orders", "method": {"name": "r²SCAN+rVV10", "program": "dft", "known_error": "On compounds of Ce, Yb and the actinides in our tests, it told rightly whether a magnet has a net moment or is an antiferromagnet in 29 of 41, and gave moments to 30 of 43 that have no magnetic order."}, "notes": ["The moments are spins alone, and a site's is that within a sphere whose radius is about 0.4 of its atom's shortest bond.", "The polarisation is averaged over about 0.1 eV.", "A partly filled 5f shell has several states in r²SCAN, and a calculation can end in one that is up to 0.1 eV per atom above the lowest, with another gap and another ranking of the magnetic orders.", "The moments on neptunium are the spins alone, without the orbital moment, which opposes the spin and is usually as large or larger. The real moments on neptunium, and their order, may be quite different, or they may vanish.", "r²SCAN+rVV10 can give a metal moments that are too large, or that the real one lacks, and can choose the wrong order."], "caution": "Some of these results are doubtful; see the notes after them.", "structure": {"cell": {"a": 14.884}, "sites": [["Cs", "12a", 0.375, 0, 0.25], ["Cs", "16c", 0.1001, 0.1001, 0.1001], ["Np", "12b", 0.875, 0, 0.25], ["O", "24d", 0.7556, 0, 0.25], ["Cl", "48e", 0.0602, 0.4202, 0.8709]], "relaxed_in": "r²SCAN+rVV10", "starting_structure": "a calculated one from the Materials Project"}, "values": {"magnetic_order": "ferromagnetic", "kind_of_order_is_decided_in_this_method": false, "net_moment_μB_per_formula_unit": 4.0, "magnetisation_T": 0.057, "site_moments_μB": {"Np": [1.16, 0.84], "O": -0.05}, "spin_polarisation_at_fermi_level_percent": 100, "whole_band_gap_of_the_insulating_spin_eV": 2.18, "list_of_orders_from_another_structure_or_filling": [{"order": "spins opposed in half of the Np–Np pairs at 6.96 Å", "energy_meV_per_magnetic_atom": -72}, {"order": "spins opposed in 1/3 of the Np–Np pairs at 6.96 Å", "energy_meV_per_magnetic_atom": -60}, {"order": "spins opposed in 2/3 of the Np–Np pairs at 6.96 Å", "energy_meV_per_magnetic_atom": -51}, {"order": "parallel spins", "energy_meV_per_magnetic_atom": 0}]}, "ground_state": {"method": "r²SCAN+rVV10", "program": "dft", "energy_above_hull_meV_per_atom": 0}, "notes_on_the_results": {"notes": ["By their coarse meshes of k-points, the list's energies can be several meV off.", "The magnetic order is undecided, since the lowest states are too close to rank with confidence. One of them has a net moment of 3.0 μB per formula unit, and the values are for another.", "This is the lowest state found from nine collinear starts. The list's distances and energies, per Np, are from rougher runs with fewer k-points, on the structure to which parallel spins first relaxed. With the two compared states relaxed and with the full k-points, the best other state (spins opposed in 1/3 of the pairs at 6.96 Å) lies within 0.1 meV per Np of it. The list leaves out the state without moments, which lies at +614.", "Parallel spins gain 74 meV per Np on leaving the crystal's symmetry, under which the electrons share a degenerate level's orbitals equally. That comes from filling some of those orbitals rather than others, together with the distortion, and mostly from the filling if the atoms hardly move.", "Spin–orbit coupling, which the search of orders leaves out, splits an f shell's levels by itself, so the real crystal may gain nothing by distorting.", "A distortion to a lower symmetry shifts atoms by up to 0.05 Å, which is averaged out in the structure that is given.", "The list is from before parallel spins gained 74 meV per Np, so its differences hold much of that gain, and aren't couplings of the spins.", "The ground state's Fermi level lies less than 0.1 eV above a gap of about 0.6 eV, with 2 electrons between them for every 56 atoms, and about 0.1 eV below a gap of about 0.3 eV, with 6 holes between them for every 56 atoms. It is a half-metal, with its gap in the minority spin. r²SCAN puts the filled 5f levels of neptunium too high and the empty ones too low, which can close a gap, and then makes its magnetic order and spin polarisation unreliable. Such salts are usually insulators, so the real crystal may well have a gap.", "A further run with spin–orbit coupling didn't finish."]}}